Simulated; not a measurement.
{"formula": "La12Fe6Zn", "space_group": "Immm", "property": "relaxed structure and formation energy", "method": {"name": "r²SCAN", "program": "dft", "known_error": "On magnetic metals in our tests, it missed measured formation enthalpies by 0.08 eV per atom and volumes by 2% on average. Its competing phases and elements may have used any of our builds. Put on one zero, their energies agreed within 0.13 meV per atom in nine of ten, but about one magnetic run in fifty ended in another state."}, "notes": ["The hull is built from a list of measured and predicted phases of these elements, in the same method. Most of those were relaxed by a learned potential and then loosely by DFT, which in a few left the potential's cell as it was.", "In our tests the cohesive energies of 22 transition metals missed by 0.4 eV per atom on average, and a compound carries its elements' errors in proportion.", "The states at the Fermi level are averaged over about 0.1 eV.", "A label such as La1 counts that element's sites, in the structure's order.", "Our list of phases has no other structure of this formula, so none was compared.", "r²SCAN puts the magnetic metals Cr, Fe and Co too low in energy beside many of their compounds, so one that has been made can seem unstable, most of all where that element is among its competing phases. In our tests, the formation energies of CoSb, Co₂P, Zr₂Co, HfCo₂, FeGe, FeSi and Cr₃Si lay about 0.1 to 0.2 eV per atom above measured ones, but those of Pt's alloys with Cr or Fe (CrPt₃, FePt, FePt₃ and Fe₃Pt) lay about as far below.", "r²SCAN can give a metal moments that are too large, or that the real one lacks, and can choose the wrong order."], "caution": "Some of these results are doubtful; see the notes after them.", "values": {"formation_energy_eV_per_atom": 0.131, "energy_above_hull_meV_per_atom": 169, "cohesive_energy_eV_per_atom": 3.9, "band_gap_eV": 0.0, "states_at_fermi_level_per_eV_per_atom": 0.95, "unenhanced_sommerfeld_coefficient_mJ_per_K2_per_mol_of_atoms": 2.25, "density_g_per_cm3": 6.39, "volume_Å3_per_atom": 28.26, "magnetic_order": "antiferromagnetic", "kind_of_order_is_decided_in_this_method": true, "net_moment_μB_per_formula_unit": 0.0, "dimensions_of_bonding": 3, "is_polar": false, "nearest_neighbours_Å": {"Fe–Fe": 2.22, "La–Fe": 2.83, "La–Zn": 3.53}, "neighbours": {"La1": "3 Fe (1 at 2.83 and 2 at 3.09 Å), 8 La at 3.69 to 3.83 Å and 1 Zn at 3.78 Å [1 more Fe at 3.72 Å]", "La2 and La3": "4 Fe (3 at 2.90 to 3.10 and 1 at 3.64 to 3.65 Å), 1 Zn at 3.53 to 3.61 Å and 9 La at 3.69 to 3.98 Å", "Fe1 and Fe3": "1 Fe at 2.22 to 2.26 Å and 8 La (6 at 2.83 to 3.10 and 2 at 3.64 to 3.65 Å)", "Fe2": "1 Fe at 2.25 Å and 6 La (2 at 2.94 and 4 at 3.09 Å)", "Zn": "12 La (4 at 3.53, 4 at 3.61 and 4 at 3.78 Å) [icosahedron]"}, "lowest_mixture_of_other_formulas": [{"formula": "La", "share_of_atoms": 0.526}, {"formula": "Fe", "share_of_atoms": 0.316}, {"formula": "La2Zn", "space_group": "I4/mmm", "share_of_atoms": 0.158, "formation_energy_eV_per_atom": -0.242, "structure_is_by_analogy": true}], "energy_above_that_mixture_meV_per_atom": 169}, "structure": {"cell": {"a": 10.05, "b": 10.315, "c": 10.36}, "sites": [["La", "8l", 0, 0.3062, 0.3], ["La", "8m", 0.192, 0, 0.2059], ["La", "8n", 0.2095, 0.3071, 0], ["Fe", "4e", 0.3875, 0, 0], ["Fe", "4g", 0, 0.1088, 0], ["Fe", "4j", 0.5, 0, 0.393], ["Zn", "2c", 0.5, 0.5, 0]], "relaxed_in": "r²SCAN", "before_relaxation": {"source": "a guess, made by putting other elements into a known structure and scaling its cell", "space_group": "Im-3", "cell": {"a": 10.162}, "sites": [["La", "24g", 0, 0.1824, 0.3083], ["Fe", "12e", 0.1261, 0, 0.5], ["Zn", "2a", 0, 0, 0]]}}, "notes_on_the_results": {"notes": ["DFT reaches this structure both by itself and after a learned potential has taken the relaxation's first steps. No distortion of lower symmetry was looked for, except any that an order of spins or orbitals brings, so the crystal may be unstable against one.", "The crystal's relaxation began in space group Im-3 with 19 atoms in the primitive cell, and didn't keep that symmetry.", "The formation energy is relative to double hcp La, ferromagnetic bcc Fe and hcp Zn.", "A non-collinear magnetic order, of which none was calculated, is likely to be lower."]}, "run_times": {"relaxation_and_ground_state": ["The learned potential PET-OMat, first guess at the structure, which DFT may not use (19 atoms): 9 s on 4 vCPUs (Intel Xeon).", "r²SCAN single point, 3 runs (19 atoms): from 26 s (5×5×5 k-mesh, light settings) to 39 s (3×3×3 k-mesh, spin-polarised) on 4 vCPUs (Intel Xeon), summing to 96 s.", "r²SCAN single point, 18 runs (spin-polarised): from 9 s to 4.4 min (both of those: 19 atoms, 5×5×5 k-mesh, light settings) on 16 vCPUs, summing to 18 min.", "r²SCAN relaxation, 4 runs (spin-polarised): from 17 s (19 atoms, 5×5×5 k-mesh, 5 steps) to 88 s (38 atoms, 54 k-points, 6 steps) on 16 vCPUs, summing to 3.0 min.", "r²SCAN single point with band energies (38 atoms, 108 k-points, bands at 72 k-points, spin-polarised): 2.2 min on 16 vCPUs (AMD EPYC).", "Together these used 6.3 vCPU-hours."]}}